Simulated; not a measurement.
{"formula": "BaZnSn", "space_group": "P6_3/mmc", "property": "Mössbauer parameters", "of": {"nucleus": "119Sn"}, "method": {"name": "r²SCAN", "program": "dft", "known_error": "In our tests its isomer shifts missed 27 measured ones by 0.12 mm/s on average, and its splittings were typically a quarter off, and too large for tin(II)."}, "notes": ["The parameters are for atoms at rest. The splitting has the sign of eQVzz, for the excited nucleus's tabulated quadrupole moment Q of −132 mb (Stone, IAEA, INDC(NDS)-0833, 2021).", "The isomer shift is against CaSnO₃ or SnO₂, from the density at the nucleus by a straight line that is fitted to measured shifts. How well it ranks similar crystals hasn't been tested.", "Spin–orbit coupling is left out, which can move the gradients at and beside Sn. In our tests it moved some heavy elements' by next to nothing, and Bi's in Bi₂Se₃ by over half."], "values": {"sites": {"Sn": {"isomer_shift_mm_per_s": 1.83, "quadrupole_splitting_mm_per_s": 0.62, "Vzz_1e21_V_per_m2": -7.46, "asymmetry": 0, "Vzz_axis": "along c"}}}, "structure": {"cell": {"a": 4.692, "c": 9.976}, "sites": [["Ba", "2a", 0, 0, 0], ["Zn", "2c", "1/3", "2/3", 0.25], ["Sn", "2d", "1/3", "2/3", 0.75]], "relaxed_in": "r²SCAN", "starting_structure": "a measured one from the Crystallography Open Database"}, "ground_state": {"method": "r²SCAN", "program": "dft", "energy_above_hull_meV_per_atom": 0, "magnetic_order": "none"}, "notes_on_the_results": {"notes": ["By Löwdin's projections, Sn's valence shell holds 1.49 s and 3.64 p electrons, of which the p orbital along the axis of Vzz holds 1.28 electrons, and the two across it 1.18 each on average. These counts move charge from anions to cations, so they compare only between sites with like neighbours, and to about 0.03 electron. So small an imbalance says little about the gradient. In a few test crystals an s electron was worth about +3.6 mm/s of shift, and a p electron −0.4."]}, "run_times": {"this_property": ["r²SCAN single point with electric field gradients (6 atoms, 2,700 k-points): 20 s on 16 vCPUs (Intel Xeon).", "r²SCAN single point with electric field gradients (6 atoms, 1,372 k-points): 17 s on 4 vCPUs (Intel Xeon).", "r²SCAN single point (6 atoms, 605 k-points): 10 s on 4 vCPUs (AMD EPYC).", "Together these used 7.1 vCPU-minutes."]}}